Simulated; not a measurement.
{"formula": "PdPt9Cu2", "space_group": "P4/mmm", "property": "orbital make-up of the electronic states", "method": {"name": "r²SCAN, with Löwdin's projections of the states", "program": "our DFT code", "known_error": "In our tests on 61 crystals, our DFT code and VASP agreed within 0.05 eV on a centre and 1 point on a share nine times in ten, but another choice of orbitals often changes a share by 10 to 60% of itself, and typically moves a centre by 0.1 eV, or by 0.3 for an early metal's d and 0.7 for a metal's p."}, "notes": ["Our DFT code projects the states on free atoms' orbitals, made orthogonal by Löwdin's method, and our own script averages over energy, so counts and shares are approximate.", "A shell's centre is the mean energy of the middle 80% of its filled states, over all its element's atoms, and its marks are the means around their 10% and 90% points. Its count includes its share of the bonds, so a formally empty shell has one too.", "Energies are from the Fermi level, and states are counted down to −12 eV. A shell may have gaps between its marks, so its centre is a mean and needn't be a level. Weight in a distant band can pull a mark far out, and the centre too.", "Densities of states are of both spins, and are converged to about 5%, except beside narrow peaks and in dips. Those at the Fermi level are averaged over about 0.1 eV, so beside a steep edge they take in its tail.", "The rest of the states lies in shells that aren't named, such as most elements' outer s, or in no orbital, as between the atoms. Most metals' empty p shells aren't projected on, so their neighbours' counts and shares take in part of that weight.", "These states are calculated without spin–orbit coupling, which would split Pt 5d."], "values": {"filled_shells": {"Pd 4d": {"electrons_per_atom": 9.3, "centre_eV": -2.8, "lower_mark_eV": -5.5, "upper_mark_eV": -0.5}, "Pt 5d": {"electrons_per_atom": 9.0, "centre_eV": -3.37, "lower_mark_eV": -6.0, "upper_mark_eV": -0.7}, "Cu 3d": {"electrons_per_atom": 9.7, "centre_eV": -2.2, "lower_mark_eV": -4.1, "upper_mark_eV": -0.8}}, "states_at_the_fermi_level_per_eV_per_atom": 0.89, "mean_states_per_eV_per_atom_in_ranges_from_the_fermi_level": {"−1.5 to 0 eV": 1.43, "−0.3 to 0 eV": 1.08, "0 to 0.3 eV": 0.84, "0 to 1.5 eV": 0.5}, "shares_at_the_fermi_level_percent": {"Pt 5d": 77, "Pd 4d": 8, "Cu 3d": 5, "the rest": 11}, "states_at_the_fermi_level_per_eV_per_atom_of_its_element": {"Pd 4d": 0.8, "Pt 5d": 0.9, "Cu 3d": 0.28}}, "structure": {"cell": {"a": 3.875, "c": 11.717}, "sites": [["Pd", "1a", 0, 0, 0], ["Pt", "1c", 0.5, 0.5, 0], ["Pt", "2e", 0, 0.5, 0.5], ["Pt", "2h", 0.5, 0.5, 0.3364], ["Pt", "4i", 0, 0.5, 0.1724], ["Cu", "2g", 0, 0, 0.3357]], "relaxed_in": "r²SCAN", "starting_structure": "a calculated one from the Alexandria database"}, "ground_state": {"method": "r²SCAN", "program": "our DFT code", "energy_above_hull_meV_per_atom": 0, "magnetic_order": "none"}, "notes_on_the_results": {"notes": ["Within 1.5 eV of the Fermi level the density of states, per eV and atom and averaged over about 0.1 eV, is highest (1.86) at −0.80 eV. Within 1.5 eV of the Fermi level it is lowest (0.21) at the upper end of that range."]}, "run_times": {"this_property": ["Our DFT code, r²SCAN single point with density of states (12 atoms, 243 k-points, 1,734-point k-mesh for the density of states): 21 s on 16 vCPUs (AMD EPYC)."]}}